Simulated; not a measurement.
{"formula": "KBe3NiF9", "space_group": "P-6c2", "property": "effective masses", "method": {"name": "r²SCAN+U without spin–orbit coupling or phonons, as the bare bands' conductivity masses, averaged over each edge's carriers at 300 K", "program": "The DFT code and BoltzTraP2 26.3.1"}, "notes": ["A carrier's mass is the harmonic mean over directions.", "The distance to the next band is the least at one k-point, among the states within 0.1 eV of the edge.", "The moments are held in their order, which a real crystal may have lost at 300 K. Another order, even of nearly the same energy, can halve or double a heavy mass.", "Values are capped at 50 mₑ. A heavier mass is only rough, and the interpolation's noise can make it far too light.", "These masses can depend strongly on the U, and with the same U two codes differed by a quarter in one of our tests. Real carriers in such a crystal may hop as small polarons, which are left out.", "Coordinates of k are in the reciprocal axes of the conventional cell.", "The remaining notes are on the crystal's structure and ground state.", "In our tests on five chlorides and bromides, the gap in r²SCAN with a U was up to 1.5 eV too narrow. We have tested no fluoride, whose gap may be several eV too narrow.", "r²SCAN+U can choose the wrong magnetic order, or give one to a crystal that really has none."], "caution": "Some of these results are doubtful; see the notes after them.", "structure": {"cell": {"a": 6.547, "c": 9.594}, "sites": [["K", "2a", 0, 0, 0], ["Be", "6k", 0.4484, 0.0541, 0.25], ["Ni", "2c", "1/3", "2/3", 0], ["F", "6k", 0.4223, 0.2814, 0.25], ["F", "12l", 0.0836, 0.4115, 0.1175]], "relaxed_in": "r²SCAN+U (U = 2.4 eV on Ni)", "starting_structure": "a guess, made by putting other elements into another crystal's structure, and relaxing or resizing it with learned potentials"}, "values": {"electron_mass_mₑ": "over 50", "electron_masses_by_direction_mₑ": {"in the ab plane": "over 50", "along c": "over 50"}, "electron_density_of_states_mass_mₑ": 48, "effective_density_of_conduction_states_at_300_K_per_cm3": 8.5e+21, "conduction_bottom_at": "near k = (0.32, 0.32, 0.26)", "distance_to_the_next_conduction_band_of_its_spin_eV": 0.0, "hole_mass_mₑ": "over 50", "hole_masses_by_direction_mₑ": {"in the ab plane": "over 50", "along c": "over 50"}, "hole_density_of_states_mass_mₑ": "over 50", "valence_top_at": "M", "distance_to_the_next_valence_band_of_its_spin_eV": 0.0}, "ground_state": {"method": "r²SCAN+U", "program": "dft", "energy_above_hull_meV_per_atom": 0, "magnetic_order": "antiferromagnetic", "kind_of_order_is_decided_in_this_method": false}, "notes_on_the_results": {"notes": ["Electrons, whose edge lies at a point near k = (0.32, 0.32, 0.26): 1700 mₑ in the ab plane and 7200 along c, with a harmonic mean of 2200. Their density-of-states mass, with all bands and valleys, is 48.4 mₑ. At the edge's own wavevector, the next band of its spin lies 0.01 eV higher. Among the states within 0.1 eV of the edge, that vertical distance falls to zero.", "The valence band comes within 0.02 eV of its top at a point near k = (0.32, 0.32, 0.26) too.", "Holes, whose edge lies at M: 1200 mₑ in the ab plane and 880 along c, with a harmonic mean of 1100. Their band comes within 0.02 eV of that edge at a point near k = (0.32, 0.32, 0.26), where the gap counts as direct. Their density-of-states mass, with all bands and valleys, is 60 mₑ. At the edge's own wavevector, the next band of its spin lies 0.01 eV lower. Among the states within 0.1 eV of the edge, that vertical distance falls to zero.", "HSE06 puts the conduction bottom at H, so the electrons' masses may differ from these.", "HSE06 puts the valence top at H, so the holes' masses may differ from these.", "The remaining notes are on the crystal's structure and ground state.", "The magnetic order is undecided, since the lowest states are too close to rank with confidence.", "The gap depends on the order: in r²SCAN+U and on the same k-points, another state, with a net moment of 2.0 μB per formula unit, has a gap that is 0.11 eV narrower."], "on_the_method": {"known_error": "We have no test on magnets or on bands as narrow as its electrons' and holes', whose masses depend strongly on the functional and the U, and whose real carriers often hop as small polarons."}}, "run_times": {"this_property": ["r²SCAN+U single point with band energies, 5 runs (28 atoms, 144 k-points, spin-polarised): from 33 s (bands at 32 k-points) to 4.0 min (bands at 320 k-points) on 16 vCPUs, summing to 9.8 min.", "BoltzTraP2, band interpolation and Boltzmann transport (28 atoms, 14 bands, 32 irreducible k-points): 7 s on 4 vCPUs (AMD EPYC).", "Together these used 2.6 vCPU-hours."]}}